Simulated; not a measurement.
{"formula": "Sr2Ni2In", "space_group": "Cmmm", "property": "electric field gradients and quadrupole couplings", "method": {"name": "r²SCAN", "program": "our DFT code", "known_error": "In our tests on 74 crystals, none a known magnet or with a U, 83 quadrupole couplings lay typically 10% from the measured ones, but small ones can be far off, and in four salts with nearly degenerate d orbitals Fe's Mössbauer splittings were mostly 1.6 to 3 times too large."}, "notes": ["The gradients are for atoms at rest. Vzz is the tensor's principal value of largest size. A coupling is the size of eQVzz/h, for the isotope's tabulated quadrupole moment Q (Stone, IAEA, INDC(NDS)-0833, 2021).", "Spin–orbit coupling is left out, which can move the gradients at and beside In. In our tests it moved some heavy elements' by next to nothing, and Bi's in Bi₂Se₃ by over half.", "The gradient at Ni is less sure than the known error says. In our repeats of gradients over 0.3 × 10²¹ V/m² that passed our other checks, our DFT code's and VASP's sizes differed by over a quarter at 17 of 48 sites of Ni and 12 of 44 of Ir, against 4% of all others.", "The gradients are those of the magnetic state, whose order, uneven filling of the orbitals or slight distortion can give a site a gradient or an asymmetry that the structure's symmetry forbids. Where it makes a site's atoms differ, the largest is given. An NQR line leaves out the hyperfine field of that order, which would split it."], "caution": "Some of these results are doubtful; see the notes after them.", "structure": {"cell": {"a": 4.036, "b": 13.672, "c": 4.417}, "sites": [["Sr", "4i", 0, 0.1349, 0], ["Ni", "4j", 0, 0.294, 0.5], ["In", "2c", 0.5, 0, 0.5]], "relaxed_in": "r²SCAN", "starting_structure": "a calculated one from the Alexandria database"}, "values": {"sites": {"Sr": {"Vzz_1e21_V_per_m2": -5.78, "asymmetry": 0.83, "isotope": "87Sr", "quadrupole_coupling_size_MHz": 42.6, "highest_NQR_line_MHz": 6.69}, "Ni": {"Vzz_1e21_V_per_m2": 1.13, "asymmetry": 0.66, "isotope": "61Ni", "quadrupole_coupling_size_MHz": 4.42, "highest_NQR_line_MHz": 2.37}, "In": {"Vzz_1e21_V_per_m2": -10.2, "asymmetry": 0.44, "Vzz_axis": "along b (towards a neighbouring Ni)", "isotope": "115In", "quadrupole_coupling_size_MHz": 191, "highest_NQR_line_MHz": 31.3}}}, "ground_state": {"method": "r²SCAN", "program": "our DFT code", "energy_above_hull_meV_per_atom": 122, "magnetic_order": "ferromagnetic", "kind_of_order_is_decided_in_this_method": false}, "notes_on_the_results": {"notes": ["By Löwdin's projections, In's p orbital along the axis of Vzz holds 0.80 electrons, and the two across it 0.70 each on average. These counts move charge from anions to cations, so they compare only between sites with like neighbours, and to about 0.03 electron. In our tests an imbalance of under 0.2 electron followed the gradient poorly.", "At Sr and Ni, a coarser mesh of k-points may change the gradient by up to a quarter, or by 0.04 × 10²¹ V/m² where it is small.", "Where the asymmetry is near 1, Vzz's sign and axis say little.", "The remaining notes are on the crystal's structure and ground state.", "Another structure of this formula, one built by analogy with a form of Sr₂Pd₂In, in space group C2/c, lies 29 meV per atom below the crystal.", "The magnetic order is undecided, since the lowest states are too close to rank with confidence. DFT often gives a metal weak moments that the real one lacks, so this one's may not be real."]}, "run_times": {"this_property": ["Our DFT code, r²SCAN single point with electric field gradients, 2 runs (5 atoms, spin-polarised): 53 s (1,728 k-points) and 2.3 min (3,234 k-points) on 16 vCPUs (Intel Xeon).", "Our DFT code, r²SCAN single point (5 atoms, 768 k-points, spin-polarised): 2.3 min on 4 vCPUs (Intel Xeon).", "Together these used 60 vCPU-minutes."]}}